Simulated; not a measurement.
{"material": "amorphous In₂ZnO₄", "nominal_atomic_percent": {"In": 28.57, "O": 57.14, "Zn": 14.29}, "how_its_cells_were_made": "The learned potential PET-MAD-S 1.6 cooled 6 melts of about 98 atoms (starting temperature 3000 to 3400 K) at 67 to 200 K/ps, with its pressure corrected to DFT's, to 45% of their starting temperature, and then to 300 K in a few ps. VASP, in r²SCAN+rVV10 without spin, then relaxed each glass's atoms and volume at 0 K. Springs kept the hot anions from pairing. So fast a quench leaves more disorder than a real glass has, and the composition may really crystallise or unmix.", "cell": "Number 3 of 6. One cell's values scatter about the glass's.", "atoms_in_the_cell": {"In": 28, "O": 56, "Zn": 14}, "structure": {"method": "A learned potential's quench, last relaxed in r²SCAN+rVV10 by our DFT code.", "cubic_cell_side_angstrom": 10.883, "positions_angstrom": {"In": [[1.73, 5.2, 1.38], [2.47, 10.59, 7.35], [8.55, 5.01, 4.94], [6.77, 0.54, 1.36], [6.37, 7.3, 4.74], [9.63, 6.75, 2.34], [7.06, 5.17, 1.53], [10.39, 4.93, 7.81], [3.19, 8.33, 4.54], [10.01, 3.07, 10.26], [4.65, 0.08, 4.31], [1.69, 1.06, 3.15], [7.85, 10.15, 6.22], [4.9, 7.92, 1.91], [7.59, 7.13, 7.88], [1.39, 8.54, 2.14], [9.59, 3.12, 2.43], [10.67, 8.01, 8.44], [6.77, 2.39, 4.21], [4.1, 5.1, 3.92], [10.08, 1.52, 5.69], [2.56, 7.82, 9.75], [2.72, 6.26, 6.77], [4.79, 5.89, 9.66], [10.32, 7.83, 5.26], [4.46, 2.79, 1.12], [9.4, 10.42, 2.85], [4.69, 1.64, 8.94]], "O": [[6.57, 8.55, 6.49], [8.1, 6.88, 0.99], [6.11, 2.87, 8.09], [8.7, 0.72, 7.44], [9.34, 6.46, 8.8], [0.08, 2.2, 3.84], [4.4, 10.42, 8.73], [0.56, 0.56, 7.11], [4.32, 6.7, 5.33], [10.52, 8.47, 3.26], [1.52, 7.75, 5.61], [6.43, 0.57, 5.29], [3.94, 7.48, 8.17], [9.44, 10.53, 4.89], [5.72, 6.2, 2.89], [8.82, 3.56, 8.65], [0.49, 6.84, 1.16], [4.61, 7.66, 10.78], [3.32, 2.79, 10.14], [2.78, 9.96, 3.13], [3.1, 1.78, 7.46], [3.86, 4.77, 7.87], [3.78, 9.78, 5.97], [0.12, 3.29, 6.44], [7.67, 4.1, 3.23], [5.88, 1.67, 10.75], [3.05, 1.4, 4.64], [8.11, 9.83, 1.36], [2.81, 1.35, 1.41], [5.19, 3.65, 5.13], [7.03, 5.79, 6.16], [9.3, 8.56, 6.91], [9.92, 9.41, 9.86], [8.45, 3.67, 0.62], [10.33, 4.94, 3.29], [0.49, 3.42, 1.03], [8.36, 2.91, 5.55], [1.19, 6.38, 8.23], [2.46, 4.61, 5.28], [10.26, 5.78, 5.89], [5.29, 8.91, 3.76], [1.5, 9.22, 8.57], [6.55, 5.53, 8.75], [7.08, 8.66, 9.28], [2.97, 7.16, 2.68], [2.75, 5.78, 10.5], [0.75, 3.68, 9.05], [5.43, 1.56, 2.73], [8.31, 1.41, 2.67], [5.26, 9.92, 1.03], [8.43, 7.08, 4.15], [0.1, 1.18, 10.05], [0.36, 10.72, 1.94], [2.12, 9.3, 0.33], [3.27, 4.13, 2.29], [5.62, 4.45, 0.25]], "Zn": [[5.69, 4.53, 6.99], [10.12, 0.06, 8.56], [0.39, 10.3, 0.02], [1.66, 2.07, 0.02], [5.46, 9.32, 10.02], [3.46, 10.48, 1.15], [0.61, 4.33, 4.82], [3.44, 2.88, 5.81], [8.29, 8.55, 10.76], [2.52, 4.34, 9.19], [7.07, 3.83, 9.71], [4.91, 8.95, 7.38], [7.82, 2.42, 7.39], [1.24, 2.34, 7.71]]}}, "density": {"method": "The volume that VASP's r²SCAN+rVV10 gave after the learned potential's quench.", "known_error": "It was 4% from the measured density (root mean square) in 45 oxide glasses and dense films.", "g_per_cm3": 6.47}, "thermal_conductivity": {"method": "Calculated by the harmonic theory of Allen and Feldman, in r²SCAN+rVV10 without spin, by our plane-wave PAW DFT code. That relaxed the cell's atoms again at its volume, to 0.003 eV/Å, and found its force constants by perturbation theory, at 500 eV and Γ. They were interpolated to 4×4×4 wavevectors, with the long-ranged forces of the Born charges. A mode's diffusivity sums its couplings to the others by the heat flux, and we gave that sum's delta function a Gaussian's standard deviation of 0.97 meV, which is four spacings of the lower half of the modes. The modes have Bose–Einstein statistics, and the structure is frozen at every temperature. Anharmonicity, the long free paths of sound waves, any electrons' heat and a film's interfaces are left out.", "known_error": "It usually reads low, and it failed its check on films. For about 55 bulk oxide glasses at room temperature, it gave a median 0.8 of the measured value, and 0.65 to 1.1 for eight in ten. About a quarter of those were measured as diffusivities, which we multiplied by our own heat capacities. For 19 oxide and nitride films the median was 0.8 too, but that range was 0.5 to 1.6, and it predicted the changes between one laboratory's films no better than assuming none. In–Zn and In–Ga–Zn oxides read 0.45 to 0.75, and no oxide of Hf or Zr could be checked. Other temperatures are nearly unchecked, and the cold values can be much lower still, as Si₃N₄'s was at 100 K.", "at_300_k_w_per_m_k": 0.801, "along_x_y_and_z_at_300_k_w_per_m_k": [0.851, 0.77, 0.781], "by_temperature_w_per_m_k": {"100 K": 0.459, "150 K": 0.598, "200 K": 0.692, "250 K": 0.757, "300 K": 0.801, "400 K": 0.853, "500 K": 0.881, "600 K": 0.897}}, "dielectric_response": {"method": "Perturbation theory in r²SCAN+rVV10 by our DFT code, on a shifted 2×2×2 mesh, with the ions' part from the harmonic modes at Γ. One soft mode can dominate that part in a cell.", "known_error": "These weren't themselves checked against measurements. In 356 oxide cells both constants were a median 2% above those of a method in VASP, whose static constant erred by about 25% against measured oxides. That one was 1.6 to 1.8 times too high for five of nine films with much La or Zr, and only 0.4 to 0.6 of the four highest measured constants, those of Nb₂O₅, SrTa₂O₆, LaLuO₃ and a bismuth borate.", "electronic_dielectric_constant": 4.47, "static_dielectric_constant": 14.0, "mean_born_charges_e": {"In": 3.19, "O": -2.14, "Zn": 2.16}}, "notes_on_the_results": {"remarks": ["2 of the 6 melts showed Bragg peaks at first, and ended amorphous only when cooled again, faster."]}, "run_times": ["r²SCAN+rVV10 relaxation, perturbation theory with a field and Allen–Feldman sums in our DFT code (98 atoms): 639 s on 16 vCPUs (AMD EPYC)."]}